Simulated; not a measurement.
{"formula": "Ba3Pt2Zn2", "space_group": "Immm", "property": "optical response and colour of a metal", "method": {"name": "r²SCAN", "program": "dft", "known_error": "In our tests on 21 metals, its reflectance near 633 nm missed the measured one by 4 percentage points in the median, but by 19 to 28 in copper, TiN and AuAl₂, and in an earlier test by 38 in VN."}, "notes": ["The spectrum is that of independent particles, without local fields or spin–orbit coupling. The free electrons' damping isn't calculated, but taken as 0.1 eV. The transitions between bands are smeared by 0.1 eV, and their lifetimes, which would smooth peaks and dips, are left out.", "A reflectance is a flat surface's at normal incidence, and the colour is that of its mirror reflection in daylight. They and ε are means over polarisations. The film is free-standing and has that mean ε, and the sunlight is AM1.5G. The sphere is far smaller than the wavelength, and a value for a range is a mean over photon energy. The dip is the lowest clear local minimum from 390 to 750 nm, and its place is only rough.", "The lowest plasmon is taken as the first energy at which ε₁ rises through zero with an ε₂ under 2, or under 5 if that zero is sharp. The strongest peak of energy loss can lie far higher."], "values": {"unscreened_plasma_energy_of_free_electrons_eV": 3.07, "least_unscreened_plasma_energy_over_polarisations_eV": 2.47, "polarisation_of_plasmon_and_onset": "along a", "lowest_plasmon_eV": 6.41, "interband_onset_eV": null, "reflectance_percent": {"450 nm": 42, "550 nm": 50, "633 nm": 52, "650 nm": 51}, "permittivity_at_633_nm": {"ε1": -2.5, "ε2": 16}, "dip_in_reflectance": {"wavelength_nm": 420, "reflectance_percent": 37}, "interband_ε2": {"0.5 eV": 57, "0.75 eV": 28, "1 eV": 19, "1.25 eV": 20, "1.5 eV": 18, "2 eV": 15, "3 eV": 7.7, "5 eV": 3.1}, "plasmonic_quality_−ε1/ε2_at_633_nm": 0.16, "colour_CIELAB": {"L*": 76, "a*": -2, "b*": 8, "C*": 9}, "sunlight_absorbed_by_an_opaque_piece_percent": 47, "daylight_through_a_10_nm_film_percent": 35, "width_of_hyperbolic_range_eV": 0.0, "absorption_of_a_small_sphere_in_water_um2_per_um3": {"400 to 700 nm": 24, "700 to 1350 nm": 8.0}, "mean_interband_ε2_from_800_to_2500_nm": 26}, "structure": {"cell": {"a": 4.443, "b": 4.64, "c": 19.725}, "sites": [["Ba", "2a", 0, 0, 0], ["Ba", "4j", 0.5, 0, 0.1868], ["Pt", "4j", 0.5, 0, 0.3658], ["Zn", "4i", 0, 0, 0.4326]], "relaxed_in": "r²SCAN", "starting_structure": "a calculated one from the Alexandria database"}, "ground_state": {"method": "r²SCAN", "program": "dft", "energy_above_hull_meV_per_atom": 38, "magnetic_order": "none"}, "notes_on_the_results": {"notes": ["The free electrons' plasma energy is 3.07 eV (3.5 along a, 3.1 along b and 2.5 along c). The plasmon is given for light polarised along a, where the crystal conducts best. That polarisation's ε₁ first rises through zero at 1.74 eV, but with an ε₂ of 18 that is too damped to count as a plasmon. The lowest zero that is sharp, or has little loss, is the plasmon at 6.41 eV. By axis, the lowest plasmons are: 6.41 eV (a zero at 1.74 eV is too damped) along a, none under 8 eV (a zero at 1.16 eV is too damped) along b and 6.71 eV (a zero at 0.91 eV is too damped) along c.", "For light polarised along a, the ε₂ of the transitions between bands is already over 1 at 0.3 eV, the lowest energy that is looked at, so no onset is given. A clear window, in which it stays under 1 just above the plasmon, is looked for only where the plasmon lies under 5 eV.", "At 633 nm, by axis, ε is −3.6 + 22i along a, 1.2 + 10i along b and −5.1 + 14i along c. Depending on the polarisation, it reflects 59% along a, 40% along b and 57% along c, a contrast of 18 points by the unrounded values.", "Between 0.5 and 5 eV, a small sphere of it in water absorbs with its most prominent peak at 2.70 eV, where its cross-section for each volume is 36 μm² per μm³ and ε is −2.0 + 4.5i for the polarisation that absorbs most. By 5 eV that cross-section has risen further, to 155. The sphere's plasmon needs ε₁ near −3.5 and a small ε₂.", "From 0.92 eV to 4.17 eV, ε₁ is negative for one polarisation and positive for another, and that is the widest of several such stretches. But to count as hyperbolic it has to be larger in size than ε₂ in both, and no such range is 0.05 eV wide. Within that stretch it comes nearest at 3.12 eV, where ε is −5.5 + 8.7i along a, 1.1 + 7.9i along b and 3.3 + 5.6i along c."]}, "run_times": {"this_property": ["r²SCAN single point with independent-particle optics (7 atoms, 320 k-points, 160-point k-mesh for the optics, 127 bands, k·p interpolation between the k-points): 95 s on 4 vCPUs (AMD EPYC)."]}}